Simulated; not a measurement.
{"material": "amorphous Si₀.₅Zr₀.₅O₁.₇₁N₀.₁₉ on 4H-SiC", "family": "amorphous insulators on GaN and silicon carbide", "design": {"channel": "4H-SiC", "host": "Zr", "guest": "Si", "share": 0.5, "nitrogen": 0.1}, "what": "one cell of amorphous Si₀.₅Zr₀.₅O₁.₇₁N₀.₁₉", "formula": "Zr19N8O64Si19", "method": "Quenched from the melt with the learned potential PET-MAD, which also gave the vibrations, and relaxed with its cell in r²SCAN (our DFT code). The gap with vibrations is from one snapshot, so its difference from the gap at rest is noisy. A gap is at Γ. It passes over one filled level for every 20 anions, and up to as many empty ones that are spread over fewer than ten atoms. The optical permittivity is from r²SCAN in VASP.", "check_against_measurements": {"summary": "Barriers for holes were compared with 18 photoemission values from three groups, mostly of simple oxides on GaN. A change of insulator within one group's values was 0.63 eV off, against 1.03 eV for predicting no change, but among the metal oxides alone it was hardly better than predicting no change. Barriers for electrons failed the same check (1.6 eV off, no better than no change), and oxynitrides, the interface's own dipole and the other properties are unchecked.", "properties": {"barrier for holes": {"bar": "missed, with an error in a change of 0.63 eV, where 0.5 was allowed and predicting no change gives 1.03", "least_change_taken_as_resolved": "0.65 eV"}}, "failed": {"barrier for electrons": "an error in a change of 1.63 eV, against a bar of 0.50 and 1.60 for predicting no change"}}, "known_limit": "Against 12 measured cases on GaN and SiC, ten of this method's conduction edges were within about 0.8 eV, as often high as low. MgO's was about 3 eV too low, and that of an oxide of Al and Ti 1.5 eV too high. So a change in the barrier for electrons between insulators was no better than predicting none.", "caveats": ["By our own rule, a cell is partly crystallised if its cations' strongest Bragg peak is over half a perfect crystal's. Glassy ones have 0.15 to 0.4 of it, and some lie between.", "The hybrid's gaps of these glasses can miss those of real films by about 2 eV either way. Silica's is 9.9 eV against a measured 8.9 (Afanas'ev and Stesmans, 2000), and MgO's barriers on GaN are 2.3 eV for holes and 0.1 for electrons, against a measured 1.2 and 2.8 (Supardan and colleagues, 2019)."], "quench_ps": 14.1, "partly_crystallised": false, "density_g_cm3": 3.716, "optical_permittivity_zz": 3.447, "gap_ev": {"r2scan": 3.931, "hse06": 4.939, "dielectric_dependent_pbe0": 6.063, "dielectric_dependent_pbe0_with_vibrations": 5.781}, "cations": {"Si": {"anions_around": 4.0, "median_bond_angstrom": 1.641}, "Zr": {"anions_around": 6.053, "median_bond_angstrom": 2.117}}, "largest_force_left_ev_angstrom": 0.05, "structure_from_learned_potential": {"lattice_angstrom": [[11.513, 0.0, 0.0], [0.0, 11.513, 0.0], [0.0, 0.0, 11.513]], "sites_fractional": [["Zr", 0.0017, 0.7991, 0.34], ["O", 0.3896, 0.8776, 0.3062], ["O", 0.8176, 0.9106, 0.6786], ["Zr", 0.6138, 0.0764, 0.9006], ["Si", 0.0263, 0.3433, 0.4607], ["Zr", 0.6725, 0.8291, 0.6418], ["O", 0.9876, 0.1969, 0.9301], ["Zr", 0.255, 0.8025, 0.1577], ["Si", 0.0498, 0.5849, 0.1695], ["O", 0.9201, 0.5706, 0.2111], ["Si", 0.7478, 0.8178, 0.1724], ["O", 0.3741, 0.5951, 0.7015], ["O", 0.6611, 0.6629, 0.5791], ["Si", 0.1249, 0.2252, 0.931], ["Si", 0.5413, 0.3426, 0.7741], ["Si", 0.4447, 0.4278, 0.3719], ["O", 0.4975, 0.8147, 0.6583], ["O", 0.1142, 0.9291, 0.059], ["Si", 0.2413, 0.5554, 0.7147], ["O", 0.0666, 0.3072, 0.3349], ["O", 0.8884, 0.2075, 0.723], ["O", 0.7469, 0.713, 0.8136], ["N", 0.4098, 0.5576, 0.0332], ["Zr", 0.3099, 0.4295, 0.9499], ["O", 0.3083, 0.392, 0.3351], ["O", 0.8195, 0.5089, 0.9696], ["Si", 0.1903, 0.2933, 0.6688], ["O", 0.4162, 0.3739, 0.8318], ["O", 0.5338, 0.7092, 0.3928], ["O", 0.5936, 0.2349, 0.845], ["O", 0.6089, 0.444, 0.0813], ["O", 0.2399, 0.8834, 0.7581], ["N", 0.3087, 0.674, 0.2754], ["O", 0.4964, 0.0703, 0.2779], ["Zr", 0.1973, 0.3053, 0.2173], ["Zr", 0.3441, 0.0478, 0.3675], ["O", 0.6318, 0.452, 0.7715], ["O", 0.899, 0.5457, 0.6909], ["O", 0.0465, 0.7388, 0.8632], ["O", 0.4928, 0.4969, 0.258], ["Si", 0.545, 0.2376, 0.5196], ["O", 0.6768, 0.8961, 0.4828], ["O", 0.1588, 0.6501, 0.6451], ["N", 0.9966, 0.0053, 0.7911], ["Zr", 0.6381, 0.0396, 0.3852], ["Zr", 0.7744, 0.5394, 0.8119], ["O", 0.9487, 0.0596, 0.5625], ["O", 0.6099, 0.0796, 0.066], ["O", 0.6009, 0.6952, 0.9838], ["O", 0.8899, 0.2857, 0.4872], ["Si", 0.9104, 0.1213, 0.8376], ["O", 0.7451, 0.1389, 0.3078], ["O", 0.3766, 0.357, 0.1091], ["Si", 0.1835, 0.05, 0.0849], ["O", 0.2165, 0.7407, 0.9992], ["O", 0.7886, 0.0817, 0.8875], ["Zr", 0.415, 0.8873, 0.8018], ["O", 0.4438, 0.05, 0.7268], ["O", 0.2865, 0.9919, 0.5477], ["N", 0.3981, 0.5273, 0.4695], ["O", 0.7311, 0.5006, 0.3878], ["N", 0.5482, 0.3285, 0.4043], ["O", 0.3001, 0.9941, 0.148], ["Si", 0.9443, 0.1973, 0.595], ["N", 0.0746, 0.2672, 0.5807], ["O", 0.1342, 0.9047, 0.3896], ["O", 0.6413, 0.899, 0.2191], ["O", 0.0412, 0.4824, 0.4792], ["O", 0.0873, 0.7228, 0.2043], ["Si", 0.9466, 0.9535, 0.66], ["Zr", 0.734, 0.3058, 0.3648], ["Zr", 0.4955, 0.9691, 0.1296], ["Zr", 0.2355, 0.5576, 0.3854], ["O", 0.4288, 0.7908, 0.097], ["O", 0.1626, 0.2784, 0.8064], ["Si", 0.4031, 0.7476, 0.3592], ["Zr", 0.1124, 0.8969, 0.8776], ["O", 0.7919, 0.3564, 0.2145], ["Si", 0.1309, 0.6468, 0.932], ["O", 0.865, 0.8508, 0.2437], ["Si", 0.4772, 0.4605, 0.1233], ["O", 0.1714, 0.3249, 0.0204], ["O", 0.1239, 0.1522, 0.1527], ["O", 0.2913, 0.2016, 0.6411], ["Si", 0.4589, 0.6891, 0.9984], ["O", 0.062, 0.5746, 0.0306], ["O", 0.112, 0.6929, 0.4405], ["Si", 0.372, 0.0898, 0.6145], ["O", 0.3417, 0.7512, 0.4932], ["N", 0.2034, 0.5471, 0.8554], ["O", 0.5182, 0.3043, 0.64], ["O", 0.7644, 0.8313, 0.0298], ["O", 0.2704, 0.1799, 0.3145], ["O", 0.1969, 0.0997, 0.9487], ["O", 0.6741, 0.1779, 0.5111], ["Zr", 0.9928, 0.6245, 0.5726], ["O", 0.7166, 0.6821, 0.211], ["O", 0.2245, 0.4287, 0.65], ["O", 0.4529, 0.9787, 0.9498], ["Zr", 0.4762, 0.6428, 0.5757], ["Zr", 0.7652, 0.5034, 0.1361], ["Si", 0.6873, 0.7864, 0.919], ["O", 0.1447, 0.4984, 0.2293], ["O", 0.628, 0.8906, 0.8398], ["O", 0.884, 0.7093, 0.4529], ["Zr", 0.1926, 0.8358, 0.5475], ["O", 0.0247, 0.8441, 0.6107], ["N", 0.4594, 0.1168, 0.4986], ["O", 0.4133, 0.7362, 0.8769], ["Zr", 0.7129, 0.6609, 0.3969]]}, "structure_after_r2scan": {"lattice_angstrom": [[11.671, 0.035, -0.36], [0.035, 11.414, -0.155], [-0.36, -0.155, 11.427]], "sites_fractional": [["Zr", 0.9958, 0.7833, 0.3358], ["O", 0.3775, 0.8756, 0.3171], ["O", 0.8271, 0.8807, 0.6744], ["Zr", 0.615, 0.0847, 0.8972], ["Si", 0.0152, 0.3415, 0.4748], ["Zr", 0.6668, 0.8298, 0.6509], ["O", 0.9923, 0.2052, 0.9236], ["Zr", 0.257, 0.8047, 0.1574], ["Si", 0.0532, 0.5951, 0.1608], ["O", 0.9287, 0.603, 0.2124], ["Si", 0.7432, 0.8244, 0.1835], ["O", 0.3785, 0.5835, 0.6987], ["O", 0.662, 0.6622, 0.5868], ["Si", 0.1289, 0.2277, 0.9325], ["Si", 0.5432, 0.3525, 0.7726], ["Si", 0.4471, 0.4235, 0.3542], ["O", 0.4928, 0.8036, 0.6605], ["O", 0.1138, 0.9259, 0.0487], ["Si", 0.2467, 0.5481, 0.7133], ["O", 0.0546, 0.3156, 0.3466], ["O", 0.8835, 0.2036, 0.7183], ["O", 0.7416, 0.7146, 0.8267], ["N", 0.4106, 0.5616, 0.0312], ["Zr", 0.3198, 0.4171, 0.9489], ["O", 0.3137, 0.3936, 0.2986], ["O", 0.8291, 0.5134, 0.9777], ["Si", 0.1932, 0.2852, 0.6717], ["O", 0.4183, 0.3787, 0.8216], ["O", 0.5308, 0.7085, 0.4021], ["O", 0.5989, 0.2464, 0.8468], ["O", 0.6245, 0.4704, 0.0742], ["O", 0.2386, 0.889, 0.7484], ["N", 0.3115, 0.6697, 0.2682], ["O", 0.4893, 0.0727, 0.2762], ["Zr", 0.1712, 0.3005, 0.2293], ["Zr", 0.343, 0.0512, 0.3645], ["O", 0.6301, 0.4643, 0.7732], ["O", 0.8979, 0.5583, 0.7008], ["O", 0.0511, 0.7298, 0.8469], ["O", 0.5053, 0.4959, 0.2523], ["Si", 0.5473, 0.2426, 0.5162], ["O", 0.6633, 0.9015, 0.4943], ["O", 0.1667, 0.6475, 0.6452], ["N", 0.9935, 0.0034, 0.7913], ["Zr", 0.6342, 0.0405, 0.3881], ["Zr", 0.7795, 0.5432, 0.8169], ["O", 0.9369, 0.0472, 0.5601], ["O", 0.6151, 0.0798, 0.0644], ["O", 0.5907, 0.7077, 0.9859], ["O", 0.8849, 0.276, 0.4875], ["Si", 0.9091, 0.1217, 0.8352], ["O", 0.7374, 0.136, 0.3073], ["O", 0.4243, 0.3475, 0.079], ["Si", 0.1766, 0.049, 0.0841], ["O", 0.2174, 0.7382, 0.9953], ["O", 0.7885, 0.0862, 0.8817], ["Zr", 0.412, 0.8892, 0.7954], ["O", 0.4636, 0.0493, 0.7239], ["O", 0.3018, 0.9841, 0.5426], ["N", 0.4005, 0.5148, 0.4609], ["O", 0.7323, 0.4997, 0.3906], ["N", 0.5487, 0.3232, 0.3945], ["O", 0.2946, 1.0, 0.1546], ["Si", 0.9401, 0.1867, 0.5941], ["N", 0.0706, 0.2548, 0.5871], ["O", 0.1206, 0.8957, 0.3983], ["O", 0.6352, 0.904, 0.2251], ["O", 0.0146, 0.4784, 0.5037], ["O", 0.0959, 0.7311, 0.1967], ["Si", 0.9456, 0.9427, 0.6578], ["Zr", 0.7317, 0.3036, 0.3602], ["Zr", 0.4959, 0.9784, 0.1224], ["Zr", 0.2412, 0.5599, 0.3771], ["O", 0.4256, 0.8005, 0.0972], ["O", 0.1754, 0.2787, 0.8127], ["Si", 0.4013, 0.7448, 0.3636], ["Zr", 0.1144, 0.8898, 0.8678], ["O", 0.8002, 0.3608, 0.2189], ["Si", 0.1348, 0.6399, 0.9246], ["O", 0.8608, 0.863, 0.2554], ["Si", 0.4951, 0.4676, 0.1125], ["O", 0.1806, 0.3232, 0.0307], ["O", 0.1088, 0.1473, 0.1507], ["O", 0.2942, 0.1929, 0.6471], ["Si", 0.4516, 0.6956, 0.9973], ["O", 0.0628, 0.5756, 0.0221], ["O", 0.1091, 0.6782, 0.4385], ["Si", 0.3822, 0.0891, 0.6126], ["O", 0.3364, 0.7339, 0.4915], ["N", 0.2086, 0.5389, 0.8524], ["O", 0.5221, 0.3142, 0.6348], ["O", 0.7591, 0.8363, 0.0418], ["O", 0.2502, 0.1823, 0.3316], ["O", 0.1964, 0.1001, 0.9522], ["O", 0.6747, 0.1815, 0.514], ["Zr", 0.9919, 0.6317, 0.5859], ["O", 0.717, 0.6881, 0.2215], ["O", 0.2248, 0.4195, 0.6447], ["O", 0.4477, 0.987, 0.9451], ["Zr", 0.4784, 0.6304, 0.5796], ["Zr", 0.7777, 0.5106, 0.1427], ["Si", 0.6809, 0.7906, 0.9271], ["O", 0.1321, 0.4983, 0.2296], ["O", 0.6267, 0.8955, 0.8424], ["O", 0.8814, 0.7085, 0.4554], ["Zr", 0.1951, 0.8309, 0.5473], ["O", 0.0331, 0.8383, 0.6164], ["N", 0.4604, 0.1221, 0.4978], ["O", 0.4005, 0.7426, 0.8743], ["Zr", 0.7102, 0.6602, 0.4062]]}, "run_times": ["r²SCAN and HSE06 on the channel's crystal in our DFT code (8 atoms): 8 s on 16 vCPUs (Intel Xeon).", "melt, quench and vibrations of the glass with PET-MAD, 6 runs (110 atoms): 989 to 2,189 s each on 4 vCPUs (AMD EPYC, Intel Xeon).", "r²SCAN relaxation of the glass in our DFT code, 6 runs (110 atoms): 156 to 483 s each on 16 vCPUs (AMD EPYC).", "levels of the glass in our DFT code, once with HSE06 and twice with dielectric-dependent PBE0, 6 runs (110 atoms): 229 to 581 s each on 16 vCPUs (AMD EPYC, Intel Xeon).", "melt and quench of the insulator on the channel with PET-MAD, 10 runs (284 atoms): 714 to 1,800 s each on 16 vCPUs (AMD EPYC, Intel Xeon).", "r²SCAN relaxation of the stack in our DFT code, 10 runs (380 atoms): 240 to 315 s each on 16 vCPUs (AMD EPYC)."]}